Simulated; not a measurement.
{"formula": "SrCrSi4O10", "space_group": "P4/ncc", "property": "a calculation that gave no result", "of": {"calculation": "magnetocrystalline anisotropy", "settings": {"functional": "r2SCAN", "self-consistent": false}}, "method": {"name": "magnetocrystalline anisotropy, for the crystal as relaxed in r²SCAN+U (U = 1 eV on Cr)", "program": "dft"}, "notes": ["The remaining notes are on the crystal's structure and ground state.", "In our tests on oxides, the gap in r²SCAN with a U missed measured ones by 0.5 eV on average, and was about as often too wide as too narrow.", "r²SCAN+U can choose the wrong magnetic order, or give one to a crystal that really has none."], "caution": "The crystal's structure or ground state is in some doubt; see the notes after the results.", "structure": {"origin_choice": 2, "cell": {"a": 7.469, "c": 15.612}, "sites": [["Sr", "4b", 0.75, 0.25, 0], ["Cr", "4c", 0.25, 0.25, 0.0859], ["Si", "16g", 0.0089, 0.0731, 0.3494], ["O", "8f", 0.5365, 0.4635, 0.25], ["O", "16g", 0.0018, 0.2114, 0.8685], ["O", "16g", 0.0105, 0.1318, 0.0858]], "relaxed_in": "r²SCAN+U (U = 1 eV on Cr)", "starting_structure": "a measured one from the Crystallography Open Database"}, "ground_state": {"method": "r²SCAN+U", "program": "dft", "energy_above_hull_meV_per_atom": 3, "magnetic_order": "antiferromagnetic", "kind_of_order_is_decided_in_this_method": false}, "notes_on_the_results": {"notes": ["The anisotropy is not settled, since the spins' response to spin–orbit coupling comes out unstable. An unstable response may be the method's fault, or the calculated collinear order may be no minimum.", "The remaining notes are on the crystal's structure and ground state.", "The lowest calculated mixture of competing phases rests on the fitted energy of Cr, with which that metal's compounds are usually off by 0.1 eV for each of its atoms, and seldom by over 0.3. Alloys and other metal-rich compounds of Cr are left out in r²SCAN+U, and one of them might lower the mixture.", "The magnetic order is undecided, since the lowest states are too close to rank with confidence.", "The gap depends on the order: in r²SCAN+U and on the same k-points, another state, with a net moment of 2.0 μB per formula unit, has a gap that is 0.13 eV narrower."]}, "run_times": {"this_calculation": ["r²SCAN single point with force-theorem magnetic anisotropy, stopped by an error, 3 runs (64 atoms, 18 k-points, spin-polarised): 4.9 to 7.1 min each on 16 vCPUs (AMD EPYC), summing to 17 min."]}}